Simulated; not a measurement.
{"formula": "Sc3CS2", "space_group": "Immm", "property": "surface energy and work function", "of": {"face": "(0 0 1)", "termination": "S, with Sc at 0.38 Å beneath it as cut"}, "method": {"name": "r²SCAN on a slab", "program": "dft", "known_error": "In our r²SCAN tests, work functions were 0.2 eV too low on average and up to 0.7 (37 faces of 16 crystals), and five elements' mean surface energies within 21% of measurement; compounds' are untested."}, "notes": ["The surface stress is rough: in our test on one face of a metal, it went from 0.8 to 1.9 N/m with the mesh and the thickness.", "The cut breaks 22.7 Sc–S (2.72 Å) bonds per nm², for the two new faces together.", "The slab is bare and stoichiometric. A learned potential (PET-OMat) chose its cut and starting positions, from which r²SCAN relaxed it. A reconstruction may have been missed, and no other thickness was tried."], "structure": {"cell": {"a": 3.489, "b": 5.043, "c": 10.974}, "sites": [["Sc", "2a", 0, 0, 0], ["Sc", "4i", 0, 0, 0.3621], ["C", "2d", 0.5, 0, 0.5], ["S", "4j", 0.5, 0, 0.1725]], "relaxed_in": "r²SCAN", "starting_structure": "a calculated one from the Open Quantum Materials Database", "slab": {"atoms": 18, "thickness_A": 16.5, "surface_cell": {"a": 3.49, "b": 5.04, "gamma": 90.0}}}, "values": {"surface_energy_J_per_m2": 0.87, "work_function_eV": 3.12, "tensile_surface_stress_averaged_over_directions_N_per_m": 1.2, "outer_atoms_move_out_from_slab_middle_A": {"S": 0.03}}, "ground_state": {"method": "r²SCAN", "program": "dft", "energy_above_hull_meV_per_atom": 36, "magnetic_order": "none"}, "notes_on_the_results": {"notes": ["The remaining notes are on the crystal's structure and ground state.", "The crystal lies 36 meV per atom above another structure of this formula, one built by analogy with a form of Sc₆C₂OS₃, in space group C2/m."]}, "run_times": {"this_property": ["The learned potential PET-OMat, first guess at the structure, which DFT may not use (6 atoms): 9 s on 4 vCPUs (AMD EPYC).", "The learned potential PET-OMat, screening and relaxations of candidate slabs, 3 runs (at most 112 atoms): from 22 s (1 face) to 2.0 min (14 faces) on 16 vCPUs, summing to 2.8 min.", "r²SCAN relaxation in a fixed cell, 4 runs (cell with vacuum): from 9 s (18 atoms, 88 k-points, 4 steps) to 60 s (36 atoms, 36 k-points, 5 steps) on 16 vCPUs (AMD EPYC), summing to 1.9 min.", "r²SCAN single point, 8 runs: from 10 s (18 atoms, 176 k-points, cell with vacuum) to 63 s (36 atoms, 72 k-points, cell with vacuum) on 16 vCPUs, summing to 3.6 min.", "Together these used 2.2 vCPU-hours.", "These runs were for 4 cuts of its faces together."]}}